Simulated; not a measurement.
{"material": "amorphous SiO₂/largely crystalline HfO₂ with an oxide layer of 75% Lu and 25% Ba", "family": "dipole layers between amorphous silica and largely crystalline hafnia", "design": {"dopant": "Lu", "codopant": "Ba", "share": 25}, "added_cations_1e14_per_cm2": {"Ba": 1.81, "Lu": 5.44}, "method": "Learned potentials made this structure. NEP89 quenched the two films, and PET-MAD relaxed them, and then, with every mass set to 25 u, melted the middle of the stack at 5000 K, held it at 3200 K for 4.5 ps, cooled it to 1400 K in 9 ps and then to 100 K, and relaxed it. r²SCAN at 500 eV (PAW, Γ point, dipole correction) then relaxed it for up to 12 steps, towards 0.12 eV/Å. Atoms tagged 0 stayed where the potentials put them, and those tagged 2 moved as one body. The undoped stacks' and crystalline oxides' values were calculated beforehand in the DFT code, with the same PAW files. A threshold shift is the vacuum step of a blank, which is the same stack with a layer of HfO₂, less this stack's.", "check_against_measurements": "This method missed its check: for six elements, differences between mean shifts were 0.32 V off, where 0.25 was allowed and predicting no change gives 0.44. That supports a large change's direction, and not its size. The other quantities are unchecked. No measured shift was compared for Ba. No measured shift was compared for Lu.", "limits": "There is no silicon channel, gate metal or fixed charge, and the layer was put at the interface by hand. The potentials have no explicit long-range electrostatics. PET-MAD's energies favour large dipoles more than r²SCAN's do, so it probably exaggerates differences between layers. The slab's free faces can set its gap. The melt's height is fixed by an assumed volume for each oxide, which the added thickness mostly repeats.", "note": "This is one small glass. Its step scatters from glass to glass by 0.6 to 1.2 V, depending on the layer, so only the mean of many is a prediction. A state's shares are as the DFT code divides it among the atoms, and another division would give other shares.", "zero_of_the_shifts": "The blank only adds HfO₂ to HfO₂, which should shift nothing, yet its vacuum step lies 0.26 ± 0.05 V from that of the stack with no layer, for an unknown cause. So the zero of these shifts is unsure by about that much, and those from the blank were mostly more negative than the measured ones.", "threshold_shift_of_all_cells_V": {"mean": -0.548, "standard_error": 0.073, "cells": 128, "mean_from_the_stack_with_no_layer": -0.284}, "r2SCAN": {"vacuum_step_hafnia_less_silica_eV": -2.196, "slab_gap_eV": 3.218, "highest_filled_state_shares": {"O": 0.89, "Si": 0.02, "Hf": 0.0, "Lu": 0.09, "Ba": 0.01}, "lowest_empty_state_shares": {"O": 0.39, "Si": 0.0, "Hf": 0.61, "Lu": 0.0, "Ba": 0.0}, "threshold_shift_V": 0.652, "largest_force_left_eV_per_angstrom": 1.067, "dopants": {"Ba": {"effective_coordination_number": 5.56, "oxygen_bond_angstrom": 2.735, "share_of_its_oxygens_on_Si": 0.69, "share_of_its_oxygens_on_Hf": 0.46}, "Lu": {"effective_coordination_number": 5.18, "oxygen_bond_angstrom": 2.198, "share_of_its_oxygens_on_Si": 0.55, "share_of_its_oxygens_on_Hf": 0.45}}, "Si_O_Si_bridges": 39, "oxygens_on_one_Si": 18, "O_O_bonds": 0}, "structure_from_the_learned_potentials": {"cell_angstrom": [10.5, 10.5, 29.0], "elements": "O Si Si Si O O O Si O O O O O O O Si O O Si Si O O Si O O Si O O Si O Si O Si O Si O O O Si O O O O O Si Si O O O Si O O O O Si O O Si O O O O O Si O Si O Si Si Si O O O O O Hf O Hf O O Hf Hf Hf Hf Hf O O O Hf O O O O Hf O Hf O O O O O O O O O O O O O Hf O Hf Hf O Hf Hf O O O O Hf Hf O O O Hf O O Hf O Hf Hf Hf O O O Hf O O O O Hf O O O O O O Lu Ba O Lu O Lu O O Ba Lu O O O Lu Lu", "tags": "1110101001101010110001001000111010000111111011110110101010000101001110101111211111112121212222212212122212221221222111112111222111222211221221211111111111111111111", "positions_angstrom": [[10.104, 7.732, 13.281], [6.991, 8.188, 10.184], [0.898, 8.009, 12.308], [6.634, 8.382, 7.342], [4.758, 0.365, 12.589], [3.826, 2.789, 8.657], [0.006, 10.125, 17.623], [9.465, 2.589, 8.11], [0.504, 2.255, 7.646], [7.76, 5.855, 16.739], [0.446, 8.281, 10.748], [0.215, 10.23, 7.604], [6.19, 6.744, 10.382], [9.564, 5.928, 5.923], [3.337, 3.594, 13.885], [0.152, 10.073, 5.968], [6.99, 2.041, 11.078], [7.725, 4.514, 10.944], [8.408, 1.641, 5.673], [4.251, 2.934, 7.118], [5.741, 6.997, 7.344], [6.553, 9.144, 11.41], [5.97, 5.375, 7.265], [7.142, 5.053, 6.201], [10.107, 5.918, 15.154], [5.689, 0.572, 5.935], [8.088, 7.968, 6.799], [10.138, 7.206, 8.233], [8.336, 2.925, 11.002], [1.768, 6.575, 12.178], [6.412, 5.135, 10.256], [8.391, 1.663, 7.308], [3.701, 3.627, 10.083], [6.766, 9.087, 8.784], [2.854, 0.858, 5.981], [1.548, 0.157, 5.309], [4.211, 0.313, 5.265], [1.324, 0.824, 9.803], [10.033, 7.24, 9.845], [2.416, 5.384, 16.549], [5.07, 4.269, 10.775], [9.4, 8.439, 15.782], [2.574, 4.812, 10.124], [4.683, 4.481, 6.818], [9.366, 7.255, 14.665], [4.994, 9.302, 11.99], [4.87, 8.334, 13.255], [9.209, 2.518, 9.687], [3.076, 2.492, 6.056], [6.75, 6.228, 15.535], [0.072, 5.766, 10.383], [6.43, 4.784, 8.701], [8.53, 7.672, 10.237], [9.149, 4.119, 7.714], [10.121, 4.518, 16.024], [2.651, 0.53, 7.591], [3.922, 9.223, 10.801], [9.586, 7.378, 6.7], [9.504, 0.503, 5.275], [8.792, 3.213, 5.274], [6.974, 1.133, 5.085], [1.298, 4.01, 12.189], [6.045, 9.573, 6.43], [2.397, 2.953, 12.749], [5.433, 1.809, 6.972], [8.686, 4.574, 6.22], [7.113, 2.057, 14.037], [10.436, 9.697, 16.038], [1.401, 5.291, 11.185], [1.196, 0.878, 8.225], [9.886, 0.368, 15.075], [10.424, 8.464, 5.802], [3.661, 5.558, 18.917], [0.712, 3.538, 15.274], [1.442, 2.499, 20.243], [8.337, 6.584, 18.513], [10.18, 1.26, 22.1], [3.094, 3.856, 19.802], [2.59, 2.948, 18.066], [8.639, 10.244, 19.645], [2.675, 3.419, 16.07], [1.624, 6.3, 18.241], [10.215, 8.988, 19.672], [6.849, 9.299, 19.825], [6.68, 5.039, 23.489], [4.577, 2.804, 16.222], [4.931, 8.991, 23.853], [4.921, 3.027, 20.198], [4.931, 7.623, 22.383], [10.403, 4.892, 17.594], [3.175, 3.788, 21.903], [6.679, 6.506, 22.094], [10.183, 3.788, 21.906], [10.179, 5.037, 23.492], [3.177, 1.259, 22.098], [10.196, 3.725, 19.655], [4.926, 3.741, 23.853], [1.432, 8.987, 23.855], [6.857, 8.116, 18.208], [10.178, 6.507, 22.098], [4.899, 8.215, 20.059], [1.431, 3.74, 23.865], [1.428, 0.93, 23.915], [8.429, 0.934, 23.914], [6.136, 0.411, 19.049], [8.426, 6.185, 23.912], [6.686, 3.786, 21.906], [4.93, 0.932, 23.907], [8.652, 5.045, 19.721], [4.93, 2.372, 22.382], [6.687, 9.036, 21.9], [1.419, 1.199, 18.378], [1.429, 7.622, 22.38], [1.428, 6.184, 23.913], [8.43, 7.624, 22.381], [2.564, 0.034, 14.79], [6.083, 4.992, 14.768], [7.736, 7.082, 14.475], [3.062, 7.898, 18.103], [1.478, 7.781, 20.214], [10.179, 10.284, 23.486], [2.979, 9.138, 19.751], [1.419, 9.161, 15.6], [1.303, 5.037, 19.76], [3.181, 6.508, 22.098], [6.682, 10.287, 23.485], [10.182, 9.036, 21.899], [8.458, 7.797, 20.266], [6.777, 3.933, 19.792], [3.294, 0.236, 18.59], [1.429, 2.375, 22.389], [8.431, 2.376, 22.387], [3.178, 10.284, 23.485], [8.434, 3.742, 23.864], [1.227, 10.316, 19.896], [6.901, 3.117, 18.042], [3.178, 5.036, 23.49], [6.683, 1.258, 22.095], [2.046, 1.336, 16.202], [4.931, 6.184, 23.915], [8.433, 8.99, 23.856], [4.991, 7.017, 18.258], [3.179, 9.036, 21.898], [4.287, 10.283, 15.603], [6.938, 0.981, 16.551], [3.336, 2.564, 11.341], [10.163, 2.254, 18.276], [6.309, 5.768, 19.114], [6.672, 3.167, 15.868], [3.657, 6.459, 14.296], [5.478, 7.049, 16.21], [9.384, 2.223, 14.219], [1.796, 9.244, 12.83], [5.671, 2.28, 12.562], [10.249, 7.416, 18.322], [9.291, 2.79, 12.266], [6.747, 9.747, 14.724], [2.538, 0.175, 11.302], [8.391, 2.597, 20.257], [8.798, 3.62, 15.728], [1.964, 1.448, 13.178], [8.128, 1.342, 18.306], [4.888, 0.978, 17.33]]}, "structure_after_r2SCAN": {"cell_angstrom": [10.5, 10.5, 29.0], "elements": "O Si Si Si O O O Si O O O O O O O Si O O Si Si O O Si O O Si O O Si O Si O Si O Si O O O Si O O O O O Si Si O O O Si O O O O Si O O Si O O O O O Si O Si O Si Si Si O O O O O Hf O Hf O O Hf Hf Hf Hf Hf O O O Hf O O O O Hf O Hf O O O O O O O O O O O O O Hf O Hf Hf O Hf Hf O O O O Hf Hf O O O Hf O O Hf O Hf Hf Hf O O O Hf O O O O Hf O O O O O O Lu Ba O Lu O Lu O O Ba Lu O O O Lu Lu", "tags": "1110101001101010110001001000111010000111111011110110101010000101001110101111211111112121212222212212122212221221222111112111222111222211221221211111111111111111111", "positions_angstrom": [[10.458, 7.418, 13.027], [7.033, 8.188, 10.177], [1.177, 7.989, 12.059], [6.634, 8.382, 7.342], [4.753, 0.28, 12.78], [3.826, 2.789, 8.657], [0.805, 9.445, 17.197], [9.465, 2.589, 8.11], [0.504, 2.255, 7.646], [8.268, 4.886, 16.313], [0.535, 8.304, 10.588], [0.215, 10.23, 7.604], [6.207, 6.777, 10.38], [9.564, 5.928, 5.923], [3.818, 3.251, 13.634], [0.152, 10.073, 5.968], [6.988, 2.245, 11.218], [7.794, 4.62, 10.906], [8.408, 1.641, 5.673], [4.251, 2.934, 7.118], [5.741, 6.997, 7.344], [6.607, 9.108, 11.474], [5.97, 5.375, 7.265], [7.142, 5.053, 6.201], [10.695, 5.337, 14.75], [5.689, 0.572, 5.935], [8.088, 7.968, 6.799], [10.138, 7.206, 8.233], [8.39, 3.018, 11.027], [2.159, 6.657, 11.872], [6.424, 5.157, 10.251], [8.391, 1.663, 7.308], [3.752, 3.654, 10.03], [6.766, 9.087, 8.784], [2.854, 0.858, 5.981], [1.548, 0.157, 5.309], [4.211, 0.313, 5.265], [1.202, 0.866, 9.795], [10.066, 7.226, 9.833], [3.14, 4.629, 16.37], [5.032, 4.402, 10.742], [10.064, 7.78, 15.553], [2.574, 4.768, 9.933], [4.683, 4.481, 6.818], [9.892, 6.686, 14.362], [5.002, 9.338, 11.895], [4.601, 8.342, 13.134], [9.167, 2.518, 9.673], [3.076, 2.492, 6.056], [7.312, 5.357, 15.078], [0.14, 5.78, 10.426], [6.43, 4.784, 8.701], [8.572, 7.684, 10.261], [9.149, 4.119, 7.714], [10.828, 3.918, 15.606], [2.651, 0.53, 7.591], [4.115, 9.438, 10.595], [9.586, 7.378, 6.7], [9.504, 0.503, 5.275], [8.792, 3.213, 5.274], [6.974, 1.133, 5.085], [1.602, 4.186, 12.252], [6.045, 9.573, 6.43], [2.559, 2.909, 12.63], [5.433, 1.809, 6.972], [8.686, 4.574, 6.22], [7.801, 1.298, 13.798], [11.17, 9.039, 15.598], [1.564, 5.33, 11.084], [1.196, 0.878, 8.225], [10.528, -0.309, 14.695], [10.424, 8.464, 5.802], [4.411, 4.773, 18.693], [1.536, 3.086, 14.922], [2.218, 1.645, 19.809], [9.084, 5.692, 18.035], [10.92, 0.366, 21.693], [3.854, 3.018, 19.417], [3.663, 2.059, 17.672], [9.371, 9.354, 19.235], [3.455, 2.703, 15.711], [2.304, 5.555, 17.976], [10.949, 8.165, 19.292], [7.563, 8.368, 19.384], [7.42, 4.144, 23.081], [5.37, 2.042, 15.502], [5.671, 8.097, 23.446], [5.655, 2.151, 19.848], [5.671, 6.728, 21.975], [10.963, 4.308, 17.193], [3.916, 2.894, 21.495], [7.42, 5.612, 21.687], [10.923, 2.894, 21.498], [10.919, 4.143, 23.084], [3.918, 0.365, 21.69], [10.918, 2.88, 19.3], [5.667, 2.847, 23.446], [2.172, 8.093, 23.447], [7.578, 7.209, 17.735], [10.919, 5.613, 21.691], [5.641, 7.338, 19.648], [2.172, 2.846, 23.458], [2.169, 0.036, 23.508], [9.17, 0.04, 23.507], [6.893, -0.458, 18.747], [9.166, 5.291, 23.505], [7.427, 2.892, 21.498], [5.671, 0.038, 23.5], [9.368, 4.179, 19.297], [5.67, 1.478, 21.974], [7.427, 8.142, 21.492], [2.208, 0.388, 17.959], [2.169, 6.728, 21.972], [2.169, 5.29, 23.505], [9.17, 6.73, 21.973], [3.537, -0.64, 14.445], [6.884, 4.062, 14.206], [8.267, 6.43, 14.221], [3.792, 7.097, 17.694], [2.237, 6.913, 19.811], [10.92, 9.39, 23.078], [3.746, 8.316, 19.338], [2.16, 8.463, 15.142], [2.016, 4.154, 19.359], [3.922, 5.614, 21.691], [7.422, 9.393, 23.077], [10.922, 8.142, 21.491], [9.184, 6.892, 19.84], [7.502, 3.1, 19.43], [4.066, -0.55, 18.265], [2.169, 1.481, 21.982], [9.172, 1.482, 21.98], [3.919, 9.389, 23.077], [9.175, 2.848, 23.456], [1.979, 9.459, 19.467], [7.441, 2.186, 17.745], [3.919, 4.142, 23.082], [7.423, 0.364, 21.687], [2.775, 0.696, 15.784], [5.672, 5.29, 23.508], [9.173, 8.096, 23.448], [5.704, 6.122, 17.845], [3.919, 8.141, 21.49], [5.06, 9.588, 15.528], [7.735, 0.206, 16.254], [3.333, 2.532, 11.166], [10.96, 1.515, 17.866], [7.057, 4.915, 18.724], [7.586, 2.383, 15.614], [3.633, 6.247, 14.312], [5.968, 6.037, 15.746], [10.214, 1.603, 13.676], [1.966, 9.28, 12.561], [6.044, 2.206, 13.027], [10.971, 6.68, 17.929], [9.468, 2.86, 12.185], [7.438, 9.238, 14.301], [2.595, 0.29, 11.124], [9.128, 1.734, 19.852], [9.64, 2.856, 15.327], [1.815, 1.471, 12.874], [8.938, 0.471, 17.96], [5.686, 0.365, 17.151]]}, "run_times": ["melt and quench of 2 cells with the learned potential PET-MAD, 64 runs (163 atoms): 1,997 to 6,034 s each on 4 vCPUs (AMD EPYC, Intel Xeon).", "r²SCAN relaxation, 128 runs (163 atoms): 150 to 2,032 s each on 16 vCPUs (AMD EPYC, Intel Xeon).", "HSE06 single point, 4 runs (163 atoms): 460 to 1,134 s each on 16 vCPUs (AMD EPYC, Intel Xeon)."]}